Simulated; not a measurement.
{"formula": "BaAu2InSe4", "space_group": "I222", "property": "optical response and colour of a metal", "method": {"name": "r²SCAN+rVV10", "program": "dft", "known_error": "In our tests on 21 metals, its reflectance near 633 nm missed the measured one by 4 percentage points in the median, but by 19 to 28 in copper, TiN and AuAl₂, and in an earlier test by 38 in VN."}, "notes": ["The spectrum is that of independent particles, without local fields or spin–orbit coupling. The free electrons' damping isn't calculated, but taken as 0.1 eV. The transitions between bands are smeared by 0.1 eV, and their lifetimes, which would smooth peaks and dips, are left out.", "A reflectance is a flat surface's at normal incidence, and the colour is that of its mirror reflection in daylight. They and ε are means over polarisations. The film is free-standing and has that mean ε, and the sunlight is AM1.5G. The sphere is far smaller than the wavelength, and a value for a range is a mean over photon energy.", "r²SCAN+rVV10 puts the filled d bands of Au too high, so any transitions from them begin too low, in a true metal by some tenths of an eV.", "The lowest plasmon is taken as the first energy at which ε₁ rises through zero with an ε₂ under 2, or under 5 if that zero is sharp. The strongest peak of energy loss can lie far higher. Over 8 eV ε₁ often grazes zero, so the plasmon can be many eV wide, and another zero could have counted. Its energy hasn't been tested against measurement."], "values": {"unscreened_plasma_energy_of_free_electrons_eV": 2.18, "least_unscreened_plasma_energy_over_polarisations_eV": 1.9, "polarisation_of_plasmon_and_onset": "along b", "lowest_plasmon_eV": 13.42, "interband_onset_eV": null, "reflectance_percent": {"450 nm": 30, "550 nm": 29, "633 nm": 23, "650 nm": 22}, "permittivity_at_633_nm": {"ε1": 7.7, "ε2": 2.0}, "interband_ε2": {"0.5 eV": 6.2, "0.75 eV": 8.2, "1 eV": 7.3, "1.25 eV": 3.8, "1.5 eV": 3.1, "2 eV": 1.9, "3 eV": 8.1, "5 eV": 6.2}, "colour_CIELAB": {"L*": 60, "a*": -5, "b*": -3, "C*": 6}, "sunlight_absorbed_by_an_opaque_piece_percent": 72, "daylight_through_a_10_nm_film_percent": 59, "width_of_hyperbolic_range_eV": 0.0, "absorption_of_a_small_sphere_in_water_um2_per_um3": {"400 to 700 nm": 6.8, "700 to 1350 nm": 6.4}, "mean_interband_ε2_from_800_to_2500_nm": 5.9}, "structure": {"cell": {"a": 7.076, "b": 7.311, "c": 8.294}, "sites": [["Ba", "2a", 0, 0, 0], ["Au", "4j", 0, 0.5, 0.1724], ["In", "2c", 0, 0, 0.5], ["Se", "8k", 0.2149, 0.2028, 0.3202]], "relaxed_in": "r²SCAN+rVV10", "starting_structure": "a calculated one from the Alexandria database"}, "ground_state": {"method": "r²SCAN+rVV10", "program": "dft", "energy_above_hull_meV_per_atom": 55, "magnetic_order": "none"}, "notes_on_the_results": {"notes": ["The free electrons' plasma energy is 2.18 eV (2.2 along a, 2.4 along b and 1.9 along c). The plasmon is given for light polarised along b, where the crystal conducts best. That polarisation's ε₁ first rises through zero at 0.50 eV, but with an ε₂ of 12 that is too damped to count as a plasmon. The lowest zero that is sharp, or has little loss, is the plasmon at 13.42 eV.", "Up to 8 eV, the mean ε₂ of the transitions between bands has local peaks of 8.9 at 0.8 eV, 9.5 at 3.7 eV and 7.4 at 5.4 eV. For light polarised along b, the ε₂ of the transitions between bands is already over 1 at 0.3 eV, the lowest energy that is looked at, so no onset is given. A clear window, in which it stays under 1 just above the plasmon, is looked for only where the plasmon lies under 5 eV.", "At 633 nm, depending on the polarisation, it reflects 28% along a, 21% along b and 20% along c, a contrast of 7 points by the unrounded values.", "Between 0.5 and 5 eV, a small sphere of it in water absorbs with its most prominent peak at 0.64 eV, where its cross-section for each volume is 8.1 μm² per μm³ and ε is −1.7 + 5.1i for the polarisation that absorbs most. By 5 eV that cross-section has risen further, to 40. The sphere's plasmon needs ε₁ near −3.5 and a small ε₂.", "From 6.53 eV to 7.41 eV, ε₁ is negative for one polarisation and positive for another, and that is the widest of several such stretches. But to count as hyperbolic it has to be larger in size than ε₂ in both, and no such range is 0.05 eV wide. Within that stretch it comes nearest at 6.68 eV, where ε is −0.87 + 7.5i along a, −0.67 + 6.1i along b and 0.79 + 7.5i along c."]}, "run_times": {"this_property": ["r²SCAN+rVV10 single point with independent-particle optics (8 atoms, 288 k-points, 144-point k-mesh for the optics, 128 bands, k·p interpolation between the k-points): 65 s on 4 vCPUs (AMD EPYC)."]}}